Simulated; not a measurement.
{"formula": "K3BiPu2O9", "space_group": "C2", "property": "magnetic ordering temperature, exchange couplings and magnons", "method": {"name": "r²SCAN+U (U = 1 eV on Pu) fit to collinear orders' energies, with a classical Monte Carlo", "program": "The DFT code and UppASD 6.0.2", "known_error": "Our tests had too few crystals with such spins to give its error."}, "notes": ["These values belong to the calculated collinear order, which may well not be the real one, and another order would have others.", "The couplings are from the energies of collinear orders, with the relaxed crystal held. 20 runs were made, in cells of up to 30 atoms. The k-meshes have 18 to 36 points.", "The Curie–Weiss temperature is much rougher than an ordering temperature, and can have the wrong sign where couplings compete.", "With the same couplings, quantum spins S would have mean-field and Curie–Weiss temperatures (S + 1)/S times as large as these classical ones.", "With a U the couplings and magnons may still be too strong. Classical spins order too low, which can hide that in the temperature.", "The remaining notes are on the crystal's structure and ground state.", "An order of f orbitals can distort a crystal far more here than it really does.", "The ground state's two gaps alone don't show whether spin–orbit coupling has inverted the bands.", "With spin–orbit coupling a gap in r²SCAN+U is usually too narrow, unless the bands are inverted, so it needn't be nearer the real one than the gap without.", "r²SCAN+U can choose the wrong magnetic order, or give one to a crystal that really has none."], "caution": "Some of these results are doubtful; see the notes after them.", "structure": {"cell": {"a": 10.51, "b": 6.119, "c": 7.626, "beta": 90.99}, "sites": [["K", "2a", 0, 0, 0], ["K", "4c", 0.1649, 0.505, 0.6577], ["Bi", "2b", 0, 0.0289, 0.5], ["Pu", "4c", 0.1679, 0.4921, 0.16], ["O", "2a", 0, 0.4659, 0], ["O", "4c", 0.0916, 0.264, 0.3479], ["O", "4c", 0.0915, 0.7239, 0.2782], ["O", "4c", 0.1709, 0.0257, 0.6934], ["O", "4c", 0.2478, 0.2547, 0.0349]], "relaxed_in": "r²SCAN+U (U = 1 eV on Pu)", "starting_structure": "a calculated one from the Alexandria database"}, "values": {"neel_temperature_K": null}, "ground_state": {"method": "r²SCAN+U", "program": "dft", "energy_above_hull_meV_per_atom": 38, "magnetic_order": "antiferromagnetic"}, "notes_on_the_results": {"notes": ["Because of the f moments of Pu, none of the figures below is given as a value.", "They are fitted to E = −Σ J e·e over pairs of unit vectors, so a positive J favours parallel spins. There are 10 couplings, out to 8.6 Å, which take in those of longer bonds. Of the couplings, 4 are too small to tell from none, and taken as none. The fit has no separate term for one bond within that reach, at 7.45 Å, so its coupling is either missing or taken in by others. The fit misses the energies by 0.15 meV per spin, where those energies span 8.1 meV per spin. So large a misfit could hide weak couplings that matter, so the results are rough. The spins are Pu 2.0 μB, by the orders' net moments. Spin–orbit coupling is left out, and the functional describes the f moments of Pu badly, so what follows may be far from the truth.", "The chief couplings in meV, each with the first atom's number of such neighbours and how their spins lie: Pu–Pu −2.49 (1 at 4.26 Å, opposed), −0.20 (2 at 4.29 Å, opposed), −0.53 (2 at 6.08 Å, parallel), −0.48 (2 at 6.24 Å, opposed), −0.31 (1 at 6.32 Å, opposed), −3.69 (1 at 8.62 Å, opposed).", "All of one atom's couplings add up to: Pu +6.79 meV. In such a sum each counts as positive where it favours this order. In the model, parallel spins lie 7.8 meV per spin above this order, with the structure held.", "In the model this order is stable against every small turn, so no spiral, canting or other order lies lower.", "In a classical Monte Carlo (UppASD) it orders at 9.7 K, against 26 K in mean field. In one direction the order has next to no stiffness, so the Monte Carlo's figure depends much on the shape of the sample that was simulated, and isn't given as a value. The Curie–Weiss temperature is −34 K for these classical spins.", "Magnons, by UppASD's linear spin-wave theory without anisotropy: their band is 7.8 meV wide, and long waves travel at 6.5 km/s in the fastest direction and 0.71 in the slowest.", "The remaining notes are on the crystal's structure and ground state.", "The crystal's relaxation began in space group P-3m1 with 15 atoms in the primitive cell, and didn't keep that symmetry.", "The ground state's moments on plutonium are the spins alone, without the orbital moments that spin–orbit coupling brings. The real moments on plutonium, and their order, may be quite different, or they may vanish."]}, "run_times": {"this_property": ["r²SCAN+U single point, 2 runs (15 atoms, 36 k-points, spin-polarised): 56 to 69 s each on 4 vCPUs (Intel Xeon).", "r²SCAN+U single point, 18 runs (30 atoms, spin-polarised): from 42 s (24 k-points) to 2.4 min (18 k-points) on 16 vCPUs, summing to 22 min.", "UppASD, classical Heisenberg Monte Carlo temperature scan with the model's ground state and spin waves (2 spins and 9 couplings per cell, supercells of some thousands of spins): 22 s on 16 vCPUs (AMD EPYC).", "Together these used 6.1 vCPU-hours."]}}